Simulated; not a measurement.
{"formula": "La2Ir4ZnSb3", "space_group": "P-4m2", "property": "Mössbauer parameters", "of": {"nucleus": "121Sb"}, "method": {"name": "r²SCAN", "program": "dft", "known_error": "In our tests its isomer shifts missed 16 measured ones by 0.5 mm/s on average, and its quadrupole couplings missed 83 measured ones of various elements, three of them Sb's, by 10% in the median."}, "notes": ["The parameters are for atoms at rest. Velocities are for the γ ray of 37.13 keV. The coupling is eQVzz, for the ground level's tabulated quadrupole moment Q of −543 mb (Stone, IAEA, INDC(NDS)-0833, 2021). A site's number counts its element's sites in the structure's order.", "The isomer shift is against InSb, from the density at the nucleus by a straight line that is fitted to the measured shifts of 16 sites. In our tests that line put InSb itself at +0.47 mm/s, and not at zero. How well it ranks similar crystals hasn't been tested.", "Spin–orbit coupling is left out, which can move the gradients at and beside Ir and Sb. In our tests it moved some heavy elements' by next to nothing, and Bi's in Bi₂Se₃ by over half."], "values": {"sites": {"Sb1": {"isomer_shift_mm_per_s": 2.56, "quadrupole_coupling_mm_per_s": 0.94, "Vzz_1e21_V_per_m2": -2.15, "asymmetry": 0, "Vzz_axis": "along c"}, "Sb2": {"isomer_shift_mm_per_s": 2.69, "quadrupole_coupling_mm_per_s": 2.91, "Vzz_1e21_V_per_m2": -6.63, "asymmetry": 0.35, "Vzz_axis": "along c (towards a neighbouring Ir)"}}, "mean_isomer_shift_mm_per_s": 2.64}, "structure": {"cell": {"a": 4.379, "c": 10.915}, "sites": [["La", "2g", 0, 0.5, 0.2599], ["Ir", "1a", 0, 0, 0], ["Ir", "1b", 0.5, 0.5, 0], ["Ir", "2g", 0, 0.5, 0.6293], ["Zn", "1c", 0.5, 0.5, 0.5], ["Sb", "1d", 0, 0, 0.5], ["Sb", "2g", 0, 0.5, 0.8639]], "relaxed_in": "r²SCAN", "starting_structure": "a calculated one from the Alexandria database"}, "ground_state": {"method": "r²SCAN", "program": "dft", "energy_above_hull_meV_per_atom": 13, "magnetic_order": "none"}, "notes_on_the_results": {"notes": ["By Löwdin's projections, Sb1's valence shell holds 1.52 s and 3.63 p electrons, of which the p orbital along the axis of Vzz holds 1.16 electrons, and the two across it 1.23 each on average; Sb2's valence shell holds 1.50 s and 3.41 p electrons, of which the p orbital along the axis of Vzz holds 1.14 electrons, and the two across it 1.14 each on average. These counts move charge from anions to cations, so they compare only between sites with like neighbours, and to about 0.03 electron. In our tests an imbalance of under 0.2 electron followed the gradient poorly. In a few test crystals an s electron was worth about −19 mm/s of shift, and a p electron +1."]}, "run_times": {"this_property": ["r²SCAN single point with electric field gradients, 2 runs (10 atoms): 22 s (968 k-points) and 33 s (1,960 k-points) on 16 vCPUs (AMD EPYC).", "r²SCAN single point (10 atoms, 432 k-points): 54 s on 4 vCPUs (AMD EPYC).", "Together these used 18 vCPU-minutes."]}}